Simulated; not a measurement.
{"formula": "LiAu", "space_group": "Pm-3m", "property": "relaxed structure and formation energy", "method": {"name": "r²SCAN", "program": "dft", "known_error": "On alloys and other crystals with few anions or none in our tests, it missed measured formation enthalpies by 0.05 eV per atom and volumes by 1.5% on average. Its competing phases and elements may have used any of our builds. Put on one zero, their energies agreed within 0.13 meV per atom in nine of ten, but about one magnetic run in fifty ended in another state."}, "notes": ["A learned potential took the relaxation's first steps, and DFT finished it. No distortion of lower symmetry was looked for, except any that an order of spins or orbitals brings, so the crystal may be unstable against one.", "The values with spin–orbit coupling rest on a further run, with no atom moved. All the others leave it out.", "The hull is built from a list of measured and predicted phases of these elements, in the same method. Most of those were relaxed by a learned potential and then loosely by DFT, which in a few left the potential's cell as it was.", "In our tests the cohesive energies of 22 transition metals missed by 0.4 eV per atom on average, and a compound carries its elements' errors in proportion.", "The states at the Fermi level are averaged over about 0.1 eV.", "The formation energy is relative to bcc Li and fcc Au.", "The relaxed crystal is itself among the listed phases, one from the Materials Project."], "structure": {"cell": {"a": 3.093}, "sites": [["Li", "1a", 0, 0, 0], ["Au", "1b", 0.5, 0.5, 0.5]], "relaxed_in": "r²SCAN", "before_relaxation": {"source": "a calculated one from the Materials Project", "space_group": "Pm-3m", "cell": {"a": 3.084}, "sites": [["Li", "1a", 0, 0, 0], ["Au", "1b", 0.5, 0.5, 0.5]]}}, "values": {"formation_energy_eV_per_atom": -0.531, "energy_above_hull_meV_per_atom": 0, "cohesive_energy_eV_per_atom": 3.03, "band_gap_eV": 0.0, "states_at_fermi_level_per_eV_per_atom": 0.22, "unenhanced_sommerfeld_coefficient_mJ_per_K2_per_mol_of_atoms": 0.52, "density_g_per_cm3": 11.44, "volume_Å3_per_atom": 14.8, "magnetic_order": "none", "formation_energy_with_spin_orbit_eV_per_atom": -0.524, "band_gap_with_spin_orbit_eV": 0.0, "states_at_fermi_level_with_spin_orbit_per_eV_per_atom": 0.21, "dimensions_of_bonding": 3, "is_polar": false, "nearest_neighbours_Å": {"Li–Au": 2.68}, "neighbours": {"Li": "8 Au at 2.68 Å and 6 Li at 3.09 Å", "Au": "8 Li at 2.68 Å and 6 Au at 3.09 Å"}, "lowest_mixture_of_other_formulas": [{"formula": "Li5Au4", "space_group": "C2/m", "share_of_atoms": 0.6, "formation_energy_eV_per_atom": -0.514, "structure_is_by_analogy": true}, {"formula": "Li5Au7", "space_group": "Immm", "share_of_atoms": 0.4, "formation_energy_eV_per_atom": -0.477, "structure_is_by_analogy": true}], "energy_above_that_mixture_meV_per_atom": -32}, "notes_on_the_results": {"notes": ["Another structure of this formula, one built by analogy with a form of Li₃Au₄Cd, in space group Pmma, lies 2 meV per atom below the crystal, which counts as a tie, and has nearly the same volume.", "No lower state came from starting with parallel spins."]}, "run_times": {"relaxation_and_ground_state": ["The learned potential PET-MAD, first guess at the structure, which DFT may not use (2 atoms): 11 s on 4 vCPUs (AMD EPYC).", "r²SCAN single point, 4 runs (2 atoms): from 2 s to 5 s (both of those: 2,048 k-points, spin-polarised, light settings) on 4 vCPUs, summing to 14 s.", "r²SCAN relaxation, 2 runs (2 atoms): 6 s (6,750 k-points, 4 steps) and 9 s (3,456 k-points, 6 steps) on 4 vCPUs (Intel Xeon).", "r²SCAN single point with band energies (2 atoms, 1,458 k-points, bands at 231 k-points): 5 s on 4 vCPUs (Intel Xeon).", "r²SCAN single point with density of states (2 atoms, 4,394 k-points): 4 s on 4 vCPUs (AMD EPYC 9R45).", "r²SCAN+SOC single point with density of states (2 atoms, 4,394 k-points): 20 s on 4 vCPUs (Intel Xeon Platinum 8259CL).", "Together these used 4.6 vCPU-minutes."]}}